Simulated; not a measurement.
{"formula": "Na2Ag2US4", "space_group": "C2/m", "property": "band gap", "method": {"name": "HSE06, without phonons or spin–orbit coupling", "program": "dft", "known_error": "We have no test on such magnets, and in our tests on four magnetic dioxides of actinides HSE06 missed the measured gap by 0.3 eV on average."}, "notes": ["The least direct gap is taken within one spin.", "Spin–orbit coupling, which is left out, splits a partly filled f shell, and may change this gap markedly.", "Coordinates of k are in the reciprocal axes of the conventional cell.", "The remaining notes are on the crystal's structure and ground state.", "A partly filled 5f shell has several states in r²SCAN, and a calculation can end in one that is up to 0.1 eV per atom above the lowest, with another gap and another ranking of the magnetic orders.", "The ground state's moments on uranium are the spins alone, without the orbital moments that spin–orbit coupling brings. The real moments on uranium, and their order, may be quite different, or they may vanish.", "r²SCAN puts the filled 5f levels of uranium too high and the empty ones too low, so the real gap may be much wider than r²SCAN's.", "r²SCAN can choose the wrong magnetic order, or give one to a crystal that really has none."], "caution": "The crystal's structure or ground state is in some doubt; see the notes after the results.", "values": {"band_gap_eV": 2.34, "gap_type": "indirect", "valence_top_at": "Γ", "conduction_bottom_at": "zone-boundary point k = (1, 0, 0)", "least_direct_gap_eV": 2.39, "least_direct_gap_at": "Γ", "band_gap_with_spin_orbit_eV": null}, "structure": {"cell": {"a": 14.998, "b": 4.048, "c": 7.588, "beta": 118.95}, "sites": [["Na", "4i", 0.1519, 0, 0.5465], ["Ag", "4i", 0.3256, 0, 0.0454], ["U", "2a", 0, 0, 0], ["S", "4i", 0.2078, 0, 0.2094], ["S", "4i", 0.486, 0, 0.7418]], "relaxed_in": "r²SCAN", "starting_structure": "a calculated one from the Alexandria database"}, "ground_state": {"method": "r²SCAN", "program": "dft", "energy_above_hull_meV_per_atom": 42, "band_gap_eV": 0.57, "band_gap_with_spin_orbit_eV": 0.46, "magnetic_order": "ferromagnetic", "kind_of_order_is_decided_in_this_method": false}, "notes_on_the_results": {"notes": ["Both edges belong to the majority spin.", "HSE06 with spin–orbit coupling isn't set up here for magnets. The change that the coupling makes in r²SCAN would leave a gap of 2.22 eV, but what it does to this partly filled shell there needn't hold in HSE06.", "The remaining notes are on the crystal's structure and ground state.", "The magnetic order is undecided, since the lowest states are too close to rank with confidence.", "The magnetic order is in doubt, since the runs that ranked the orders may have filled the orbitals differently."]}, "run_times": {"this_property": ["HSE06 single point with band energies, 2 runs (9 atoms, 45 k-points, bands at 6 k-points, spin-polarised): 4.1 to 15 min each on 16 vCPUs (Intel Xeon).", "PBEsol+U single point, 3 runs (9 atoms, 16 k-points, spin-polarised): 9 to 88 s each on 4 vCPUs (Intel Xeon), summing to 1.9 min.", "PBEsol+U search for the lowest filling of the orbitals (9 atoms, 16 k-points, spin-polarised, light settings): 4.2 min on 4 vCPUs (Intel Xeon).", "Together these used 5.6 vCPU-hours."]}}